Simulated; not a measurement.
{"formula": "C4H20Cl4CoN2O4", "space_group": "P-1", "property": "effective masses", "method": {"name": "r²SCAN+U+rVV10 without spin–orbit coupling or phonons, as the bare bands' conductivity masses, averaged over each edge's carriers at 300 K", "program": "The DFT code and BoltzTraP2 26.3.1"}, "notes": ["A carrier's mass is the harmonic mean over directions.", "The distance to the next band is the least at one k-point, among the states within 0.1 eV of the edge.", "A density-of-states mass is that of one band with both spins which would hold as many carriers.", "The moments are held in their order, which a real crystal may have lost at 300 K. Another order, even of nearly the same energy, can halve or double a heavy mass.", "Values are capped at 50 mₑ. A heavier mass is only rough, and the interpolation's noise can make it far too light.", "These masses can depend strongly on the U, and with the same U two codes differed by a quarter in one of our tests. Real carriers in such a crystal may hop as small polarons, which are left out.", "Coordinates of k are in the reciprocal axes of the conventional cell.", "The remaining notes are on the crystal's structure and ground state.", "In our tests on oxides, the gap in r²SCAN with a U missed measured ones by 0.5 eV on average, and was about as often too wide as too narrow.", "r²SCAN+U+rVV10 can choose the wrong magnetic order, or give one to a crystal that really has none."], "caution": "Some of these results are doubtful; see the notes after them.", "structure": {"cell": {"a": 6.227, "b": 6.551, "c": 8.347, "alpha": 83.02, "beta": 86.02, "gamma": 85.74}, "sites": [["N", "2i", 0.309, 0.2568, 0.4266], ["H", "2i", 0.0384, 0.4988, 0.2283], ["H", "2i", 0.0893, 0.8061, 0.73], ["H", "2i", 0.1715, 0.4367, 0.0446], ["H", "2i", 0.2146, 0.8024, 0.2349], ["H", "2i", 0.2205, 0.3689, 0.4829], ["H", "2i", 0.231, 0.1225, 0.4505], ["H", "2i", 0.3941, 0.8466, 0.1013], ["H", "2i", 0.4362, 0.1948, 0.1978], ["H", "2i", 0.4567, 0.2344, 0.4787], ["H", "2i", 0.4435, 0.4549, 0.2367], ["Co", "1a", 0, 0, 0], ["C", "2i", 0.1348, 0.3788, 0.1706], ["C", "2i", 0.3449, 0.3221, 0.25], ["O", "2i", 0.0086, 0.2046, 0.173], ["O", "2i", 0.2417, 0.8181, 0.1172], ["Cl", "2i", 0.2088, 0.7504, 0.4907], ["Cl", "2i", 0.277, 0.1623, 0.8174]], "relaxed_in": "r²SCAN+U+rVV10 (U = 2.3 eV on Co)", "starting_structure": "a measured one from the Crystallography Open Database"}, "values": {"electron_mass_mₑ": "over 50", "electron_masses_by_direction_mₑ": {"along a": 17, "at 9° from [011]": "over 50", "at 6° from [01−1]": "over 50"}, "electron_density_of_states_mass_mₑ": 13, "effective_density_of_conduction_states_at_300_K_per_cm3": 1.2e+21, "conduction_bottom_at": "zone-boundary point k = (0, 0.5, 0)", "distance_to_the_next_conduction_band_of_its_spin_eV": 0.88, "distance_to_the_conduction_bottom_of_the_other_spin_eV": 1.45, "hole_mass_mₑ": 5.3, "hole_masses_by_direction_mₑ": {"along a": 1.9, "at 5° from the normal to the ac plane": "over 50", "at 2° from the normal to the ab plane": "over 50"}, "hole_density_of_states_mass_mₑ": 7.7, "effective_density_of_valence_states_at_300_K_per_cm3": 5.3e+20, "valence_top_at": "Γ", "distance_to_the_next_valence_band_of_its_spin_eV": 0.0, "distance_to_the_valence_top_of_the_other_spin_eV": 0.02}, "ground_state": {"method": "r²SCAN+U+rVV10", "program": "dft", "energy_above_hull_meV_per_atom": 79, "magnetic_order": "ferromagnetic", "kind_of_order_is_decided_in_this_method": false}, "notes_on_the_results": {"notes": ["Electrons, whose edge lies at the zone-boundary point k = (0, 0.5, 0): 17.1 mₑ along a, 1000 at 9° from [011] and 2300 at 6° from [01−1], with a harmonic mean of 50. Their density-of-states mass, that of one band with both spins which would hold as many carriers as all their valleys do, is 13.4 mₑ. At the edge's own wavevector, the next band of its spin lies 1.06 eV higher. Among the states within 0.1 eV of the edge, that vertical distance falls to about 0.88 eV. The other spin's edge lies about 1.45 eV higher.", "Holes, whose edge lies at Γ: 1.85 mₑ along a, 63 at 5° from the normal to the ac plane and 87 at 2° from the normal to the ab plane, with a harmonic mean of 5.27. Their density-of-states mass, that of one band with both spins which would hold as many carriers as all their valleys do, is 7.68 mₑ. At the edge's own wavevector, the next band of its spin lies 0.70 eV lower. Among the states within 0.1 eV of the edge, that vertical distance falls to zero. The other spin's edge lies about 0.02 eV lower.", "HSE06 puts the conduction bottom at Γ, so the electrons' masses may differ from these.", "HSE06 puts the valence top at zone-boundary point k = (0.5, 0, 0.5), so the holes' masses may differ from these.", "The remaining notes are on the crystal's structure and ground state.", "The magnetic order is undecided, since the lowest states are too close to rank with confidence.", "The gap depends on the order: in r²SCAN+U+rVV10 and on the same k-points, another state, with opposed spins and no net moment, has a gap that is 0.10 eV wider."], "on_the_method": {"known_error": "We have no test on magnets or on crystals of molecules or on bands as narrow as its electrons' and holes', whose masses depend strongly on the functional and the U, and whose real carriers often hop as small polarons."}}, "run_times": {"this_property": ["r²SCAN+U+rVV10 single point with band energies, 6 runs (35 atoms, 120 k-points, spin-polarised): from 24 s (bands at 1 k-point) to 46 s (bands at 272 k-points) on 16 vCPUs (AMD EPYC), summing to 3.9 min.", "BoltzTraP2, band interpolation and Boltzmann transport (35 atoms, 4 bands, 623 irreducible k-points): 8 s on 4 vCPUs (AMD EPYC).", "Together these used 63 vCPU-minutes."]}}